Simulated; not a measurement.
{"formula": "Sr4GaAl", "space_group": "P4/mmm", "property": "magnetic moments under pressure", "method": {"name": "r²SCAN, from cells of slightly less and more volume with the shape and atoms relaxed, at 0 K", "program": "dft", "known_error": "In our tests of r²SCAN on three strongly magnetic metals, the net moment's fall with pressure was within 12% of the measured one in two of them, but three times too small in YFe₂, and in 29 crystals whose d ln m/d ln V was 1 or more, another meta-GGA found no magnetic order in half, and typically differed by a factor of two in the rest."}, "caution": "The crystal's structure or ground state is in some doubt; see the notes after the results.", "structure": {"cell": {"a": 3.948, "c": 14.759}, "sites": [["Sr", "2g", 0, 0, 0.3671], ["Sr", "2h", 0.5, 0.5, 0.1266], ["Ga", "1a", 0, 0, 0], ["Al", "1d", 0.5, 0.5, 0.5]], "relaxed_in": "r²SCAN", "starting_structure": "a calculated one from the Alexandria database"}, "values": {"log_moment_slope_with_log_volume": 0.18, "hydrostatic_bulk_modulus_GPa": null}, "ground_state": {"method": "r²SCAN", "program": "dft", "energy_above_hull_meV_per_atom": 53, "magnetic_order": "ferrimagnetic"}, "notes_on_the_results": {"notes": ["With 2% less and more volume (steps of 0.02 in ln V), and the shape and atoms relaxed, in the same magnetic order, the pressure changes by +0.42 and −0.39 GPa, which is a bulk modulus of 20.3 GPa. Each 1% of volume changes a by 0.28% and c by 0.44%. Since layers, chains and molecules are too easily squeezed without dispersion forces, that modulus can't be trusted, and nor can a slope per GPa, so neither counts as a result.", "The integral of the spin density's size, which is 0.24 μB per atom, changes by −0.48% when squeezed and by +0.25% when stretched, so d ln m/d ln V is 0.18. The net moment changes by +0.003 and −0.003 μB per formula unit.", "The remaining notes are on the crystal's structure and ground state.", "DFT often gives a metal weak moments that the real one lacks, so this one's may not be real."]}, "run_times": {"this_property": ["r²SCAN relaxation in a fixed cell, 7 runs (6 atoms, 392 k-points, spin-polarised): from 14 s (1 step) to 29 s (3 steps) on 16 vCPUs, summing to 2.4 min."]}}